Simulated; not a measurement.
{"formula": "AgBiSn2Se4", "space_group": "P2/m", "property": "Mössbauer parameters", "of": {"nucleus": "119Sn"}, "method": {"name": "r²SCAN+rVV10", "program": "dft", "known_error": "In our tests its isomer shifts missed 27 measured ones by 0.12 mm/s on average, and its splittings were typically a quarter off, and too large for tin(II)."}, "notes": ["The parameters are for atoms at rest. Velocities are for the γ ray of 23.87 keV. The splitting has the sign of eQVzz, for the excited level's tabulated quadrupole moment Q of −132 mb (Stone, IAEA, INDC(NDS)-0833, 2021). A site's number counts its element's sites in the structure's order.", "The isomer shift is against CaSnO₃ or SnO₂, from the density at the nucleus by a straight line that is fitted to the measured shifts of 27 sites. How well it ranks similar crystals hasn't been tested.", "Spin–orbit coupling is left out, which can move the gradients at and beside Bi and Sn. In our tests it moved some heavy elements' by next to nothing, and Bi's in Bi₂Se₃ by over half.", "The remaining notes are on the crystal's structure and ground state.", "r²SCAN+rVV10 puts Cu's and Ag's filled d levels too high, so such a compound's gap is typically 0.6 to 1.1 eV too narrow, and can close."], "structure": {"cell": {"a": 7.161, "b": 4.203, "c": 7.193, "beta": 109.11}, "sites": [["Ag", "1a", 0, 0, 0], ["Bi", "1f", 0, 0.5, 0.5], ["Sn", "1e", 0.5, 0.5, 0], ["Sn", "1g", 0.5, 0, 0.5], ["Se", "2m", 0.2427, 0, 0.7581], ["Se", "2n", 0.243, 0.5, 0.2423]], "relaxed_in": "r²SCAN+rVV10", "starting_structure": "a calculated one from the Alexandria database"}, "values": {"sites": {"Sn1": {"isomer_shift_mm_per_s": 3.5, "quadrupole_splitting_mm_per_s": 0.22, "Vzz_1e21_V_per_m2": -2.69, "asymmetry": 0.04, "Vzz_axis": "towards a neighbouring Se"}, "Sn2": {"isomer_shift_mm_per_s": 3.77, "quadrupole_splitting_mm_per_s": -0.21, "Vzz_1e21_V_per_m2": 2.52, "asymmetry": 0.16, "Vzz_axis": "towards a neighbouring Se"}}, "mean_isomer_shift_mm_per_s": 3.64}, "ground_state": {"method": "r²SCAN+rVV10", "program": "dft", "energy_above_hull_meV_per_atom": 49, "magnetic_order": "none"}, "notes_on_the_results": {"notes": ["By Löwdin's projections, Sn1's valence shell holds 1.82 s and 1.77 p electrons, of which the p orbital along the axis of Vzz holds 0.60 electrons, and the two across it 0.58 each on average; Sn2's valence shell holds 1.92 s and 1.73 p electrons, of which the p orbital along the axis of Vzz holds 0.56 electrons, and the two across it 0.59 each on average. These counts move charge from anions to cations, so they compare only between sites with like neighbours, and to about 0.03 electron. In our tests an imbalance of under 0.2 electron followed the gradient poorly. In a few test crystals an s electron was worth about +3.6 mm/s of shift, and a p electron −0.4.", "The remaining notes are on the crystal's structure and ground state.", "Spin–orbit coupling takes the ground state's density of states at the Fermi level from 0.08 to 0.11 per eV per atom."]}, "run_times": {"this_property": ["r²SCAN+rVV10 single point with electric field gradients, 2 runs (8 atoms): 28 s (972 k-points) and 60 s (1,920 k-points) on 16 vCPUs (Intel Xeon).", "r²SCAN+rVV10 single point (8 atoms, 420 k-points): 22 s on 16 vCPUs (Intel Xeon).", "Together these used 29 vCPU-minutes."]}}